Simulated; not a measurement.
{"formula": "Pb4Te2SeS", "space_group": "P2/m", "property": "refractive index and optical absorption", "method": {"name": "r²SCAN+rVV10 by independent particles, moved to HSE06's gap, without excitons, local fields, phonons or spin–orbit coupling", "program": "dft", "known_error": "In our test on PbTe, whose gap spin–orbit coupling nearly closes, this method falsely made it a solar cell of 28% efficiency."}, "notes": ["If p, d or f levels of Pb and Te form a band edge, spin–orbit coupling mixes them, which can brighten a weak or forbidden transition, though not one that parity forbids.", "The onsets share the error of HSE06's gap. In our tests on 56 compounds of Tl, Pb or Bi, HSE06 without spin–orbit coupling missed the measured gap by 0.5 eV on average, and was usually too wide.", "Coordinates of k are in the reciprocal axes of the conventional cell.", "The remaining notes are on the crystal's structure and ground state.", "The ground state's two gaps alone don't show whether spin–orbit coupling has inverted the bands.", "Without spin–orbit coupling, the gap in r²SCAN+rVV10 of a compound of Pb, Bi or Po can be far wider than the real one, as it is in PbTe and Bi₂Te₃.", "With spin–orbit coupling a gap in r²SCAN+rVV10 is usually too narrow, unless the bands are inverted, so it needn't be nearer the real one than the gap without."], "caution": "Some of these results are doubtful; see the notes after them.", "values": {"refractive_index_at_long_wavelengths": 4.29, "electronic_permittivity": 18.4, "refractive_index_at_589_nm": 6.4, "refractive_index_at_589_nm_by_polarisation": {"perpendicular to the ab plane": 6.19, "along b": 6.5, "along a": 6.5}, "birefringence_at_long_wavelengths": 0.032, "birefringence_at_589_nm": 0.317, "abbe_number": null, "onset_of_direct_absorption_at_1_per_μm_eV": 1.22, "onset_above_band_gap_eV": 0.31, "onset_of_direct_absorption_at_10_per_μm_eV": 1.77, "direct_absorption_at_589_nm_per_μm": 30, "efficiency_of_an_ideal_solar_cell_0.5_μm_thick_by_direct_absorption_percent": 23.6}, "structure": {"cell": {"a": 7.675, "b": 4.432, "c": 7.66, "beta": 109.51}, "sites": [["Pb", "2m", 0.2481, 0, 0.73], ["Pb", "2n", 0.2618, 0.5, 0.2723], ["Te", "1a", 0, 0, 0], ["Te", "1e", 0.5, 0.5, 0], ["Se", "1f", 0, 0.5, 0.5], ["S", "1g", 0.5, 0, 0.5]], "relaxed_in": "r²SCAN+rVV10", "starting_structure": "a calculated one from the Alexandria database"}, "ground_state": {"method": "r²SCAN+rVV10", "program": "dft", "energy_above_hull_meV_per_atom": 17, "magnetic_order": "none"}, "notes_on_the_results": {"notes": ["Spin–orbit coupling takes much of HSE06's gap, so this spectrum, which lacks it, may be far from the real one.", "Every transition is moved up by 0.15 eV, which makes the least direct gap 0.91 eV, as in HSE06. That is also its band gap.", "The transition across r²SCAN+rVV10's least direct gap, at the zone-boundary point k = (0.5, 0.5, −0.5), is weak: its Kane energy 2|p|²/m is 0.25 eV, as a mean over polarisations. The first transition at that point whose mean Kane energy is 1 eV or more lies 0.93 eV higher.", "Direct absorption that is under 1 per μm, but can still matter in a thick piece, begins at the least direct gap of 0.91 eV.", "The polarisations' onsets lie close together: their spread, from where one reaches 1 per μm to where all do, is 0.07 eV.", "Up to 8 eV, the mean ε₂, smoothed by 0.1 eV, has a peak of 52 at 2.6 eV.", "Light of 589 nm lies above the direct gap, so the index there is the real part of a complex one, which we haven't tested and which can change fast with the wavelength. The mean index rises by 0.2733 from 656 to 486 nm, for an Abbe number of 19.8, which doesn't count, since the crystal absorbs at or near those wavelengths.", "Sunlight (AM1.5G) offers 52.1 mA/cm² above the band gap of 0.91 eV, of which a film 500 nm thick on a mirror, with no reflection at its front, absorbs 41.4. With only the radiative loss of a perfect absorber with that gap, a film's efficiency would be 23.6%.", "Spin–orbit coupling, which is left out, narrows the least direct gap by 0.72 eV, and may move the onsets by as much. A solar cell's efficiency could be far from this one.", "Spin–orbit coupling may invert these bands, which would make this spectrum's edge false."]}, "run_times": {"this_property": ["HSE06 single point with band energies (8 atoms, 54 k-points, bands at 2 k-points): 34 s on 16 vCPUs (Intel Xeon).", "r²SCAN+rVV10 single point with independent-particle optics (8 atoms, 140 k-points, 70-point k-mesh for the optics, 99 bands, k·p interpolation between the k-points): 86 s on 4 vCPUs (Intel Xeon).", "r²SCAN+rVV10 single point with independent-particle optics (8 atoms, 140 k-points, 1 k-point for the optics, 14 empty bands): 63 s on 4 vCPUs (Intel Xeon).", "Together these used 19 vCPU-minutes."]}}